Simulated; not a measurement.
{"formula": "LiMnPO4", "space_group": "Pnma", "property": "relaxed structure and ground state", "method": {"name": "PBE", "program": "dft", "in_general": "The crystal is relaxed with density functional theory in a plane-wave PAW code, using PBE, a GGA functional, with spin. DFT starts from a learned potential's guess (PET-MAD or PET-OMat) where that lies near the starting structure, and from the starting structure too where the guess goes far. A few collinear magnetic orders are tried wherever a moment survives, and the relaxation keeps the starting symmetry unless such an order lowers it. All this is at 0 K, for perfectly ordered crystals, without zero-point energy, spin–orbit coupling, a Hubbard U or long-range dispersion forces."}, "values": {"volume_Å3_per_atom": 11.04, "density_g_per_cm3": 3.37, "formation_energy_eV_per_atom": -2.094, "band_gap_eV": 2.5, "least_direct_gap_eV": 2.57, "magnetic_order": "antiferromagnetic", "net_spin_moment_μB_per_formula_unit": 0.0, "largest_atomic_spin_moment_μB": 4.13}, "structure": {"cell": {"a": 10.533, "b": 6.141, "c": 4.781}, "sites": [["Li", "4a", 0, 0, 0], ["Mn", "4c", 0.218, 0.25, 0.477], ["P", "4c", 0.4069, 0.25, 0.913], ["O", "4c", 0.0437, 0.25, 0.7115], ["O", "4c", 0.404, 0.25, 0.2347], ["O", "8d", 0.1631, 0.548, 0.2807]], "relaxed_in": "PBE", "starting_structure": "a measured one from the Crystallography Open Database", "before_relaxation": {"space_group": "Pnma", "cell": {"a": 10.46, "b": 6.1, "c": 4.744}, "sites": [["Li", "4a", 0, 0, 0], ["Mn", "4c", 0.2183, 0.25, 0.4719], ["P", "4c", 0.4077, 0.25, 0.9081], ["O", "4c", 0.0439, 0.25, 0.7073], ["O", "4c", 0.4032, 0.25, 0.2336], ["O", "8d", 0.1609, 0.5492, 0.2781]]}}, "measured": ["Measured at an unlisted temperature: a = 10.460 Å, b = 6.100 Å and c = 4.744 Å (Geller and Durand, Acta Crystallographica, 1960; COD 9011037). The relaxed volume is 2.2% larger. In the measured cell, the relaxed fractional coordinates put every atom within 0.03 Å of its measured place."], "notes_on_the_results": {"notes": ["Relaxed LiMnPO₄: space group Pnma, 28 atoms in the primitive cell, 11.04 Å³ per atom, 3.37 g/cm³", "Neighbours: Li has 6 O (2 at 2.11, 2 at 2.20 and 2 at 2.23 Å) [LiO₆ octahedron, angles 71 to 109°]. Mn has 6 O (2 at 2.14, 1 at 2.15 and 3 at 2.28 Å) [MnO₆ octahedron, angles 66 to 118°]. P has 4 O (1 at 1.54, 1 at 1.56 and 2 at 1.58 Å). O1 has 1 P at 1.56 Å, 2 Li at 2.11 Å and 1 Mn at 2.15 Å. O2 has 1 P at 1.54 Å, 2 Li at 2.23 Å and 1 Mn at 2.28 Å. O3 has 1 P at 1.58 Å, 2 Mn at 2.14 and 2.28 Å and 1 Li at 2.20 Å. The shortest Li–Li distance is 3.07 Å, Li–Mn 3.35 Å and Mn–Mn 3.95 Å.", "Formation energy: −2.094 eV per atom, from bcc Li (space group Im-3m), α-Mn (space group I-43m, taken as ferrimagnetic, unlike the real metal), black P (space group Cmce; measured enthalpies usually start from red P or else from white P, which lies higher) and O₂ molecules.", "Magnetism: antiferromagnetic, with no net moment. Spins are opposed in all of the Mn–Mn pairs at 3.95 Å and in none at 4.78 Å. The spins form alternating (010) layers, 3.1 Å apart. The moments within atomic spheres, whose radii are about 0.4 of each atom's shortest bond and so grow with it, are Mn ±4.13 μB.", "This is the lowest state found from 13 collinear starts. On the structure relaxed from parallel spins, rougher runs with fewer k-points give the states these energies in meV per Mn, by the share of Mn–Mn pairs that are opposed: this order (all at 3.95 Å, none at 4.78 Å and all at 5.54 Å), −34; all at 3.95 Å, none at 4.78 Å and none at 5.54 Å, −30; half at 3.95 Å, none at 4.78 Å and half at 5.54 Å, −21; half at 3.95 Å, all at 4.78 Å and half at 5.54 Å, −21; parallel, 0. With each relaxed and with the full k-points, this state lies 35 meV per Mn below parallel spins. The list leaves out further states, from −21 up.", "Band gap (PBE): 2.50 eV, indirect, from the zone-boundary point k = (0, 0.5, 0) to Γ. The least direct gap is 2.57 eV, at the zone-boundary point k = (0, 0.5, 0). Here k is in the reciprocal axes of the conventional cell."]}, "run_times": {"this_calculation": ["The learned potential PET-OMat, first guess at the structure, which DFT may not use (28 atoms): 9 s on 4 vCPUs (AMD EPYC).", "PBE single point, 10 runs (28 atoms, spin-polarised): from 10 s to 17 s (both of those: 24 k-points, light settings) on 4 vCPUs (AMD EPYC), summing to 2.2 min.", "PBE single point, 10 runs (spin-polarised): from 6 s to 25 s (both of those: 56 atoms, 12 k-points, light settings) on 16 vCPUs, summing to 2.1 min.", "PBE relaxation, 2 runs (28 atoms, 36 k-points, spin-polarised): 16 s (6 steps) and 23 s (7 steps) on 16 vCPUs.", "PBE single point with band energies, 2 runs (28 atoms, 120 k-points, spin-polarised): 15 s (bands at 8 k-points) and 91 s (bands at 68 k-points) on 16 vCPUs.", "Together these used 81 vCPU-minutes."]}}